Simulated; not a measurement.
{"material": "amorphous SiO₂/largely crystalline HfO₂ with an oxide layer of 50% Mo and 50% Yb", "family": "dipole layers between amorphous silica and largely crystalline hafnia", "design": {"dopant": "Yb", "codopant": "Mo", "share": 50}, "added_cations_1e14_per_cm2": {"Mo": 3.63, "Yb": 3.63}, "method": "Learned potentials made this structure. NEP89 quenched the two films, and PET-MAD relaxed them, and then, with every mass set to 25 u, melted the middle of the stack at 5000 K, held it at 3200 K for 4.5 ps, cooled it to 1400 K in 9 ps and then to 100 K, and relaxed it. r²SCAN in VASP at 420 eV (PAW, Γ point, dipole correction) then relaxed it for up to 12 steps, towards 0.12 eV/Å. Atoms tagged 0 stayed where the potentials put them, and those tagged 2 moved as one body. A threshold shift is the vacuum step of a blank, which is the same stack with a layer of HfO₂, less this stack's. The learned potential is poor for open 4f shells, so it melted Lu in place of Yb, and only the DFT relaxation tells the two apart. There Yb is trivalent, with its 4f electrons held in the core, so their levels are left out of the gap. Our DFT code has no PAW file of Eu, Gd or Yb with 4f in the core, so VASP calculated these cells. The undoped ones are our DFT code's.", "check_against_measurements": "This method missed its check: for six elements, differences between mean shifts were 0.32 V off, where 0.25 was allowed and predicting no change gives 0.44. That supports a large change's direction, and not its size. The other quantities are unchecked. No measured shift was compared for Mo. No measured shift was compared for Yb.", "limits": "There is no silicon channel, gate metal or fixed charge, and the layer was put at the interface by hand. The potentials have no explicit long-range electrostatics. PET-MAD's energies favour large dipoles more than r²SCAN's do, so it probably exaggerates differences between layers. The slab's free faces can set its gap. The melt's height is fixed by an assumed volume for each oxide, which the added thickness mostly repeats.", "note": "This is one small glass. Its step scatters from glass to glass by 0.6 to 1.2 V, depending on the layer, so only the mean of many is a prediction. A state's shares are of its weight inside VASP's PAW spheres, and another division would give other shares.", "zero_of_the_shifts": "The blank only adds HfO₂ to HfO₂, which should shift nothing, yet its vacuum step lies 0.26 ± 0.05 V from that of the stack with no layer, for an unknown cause. So the zero of these shifts is unsure by about that much, and those from the blank were mostly more negative than the measured ones. This layer's mean shift is negative from the blank and positive from the stack with no layer, so the calculation doesn't show which way it moves a threshold.", "threshold_shift_of_all_cells_V": {"mean": -0.118, "standard_error": 0.078, "cells": 128, "mean_from_the_stack_with_no_layer": 0.147}, "r2SCAN": {"vacuum_step_hafnia_less_silica_eV": -2.487, "slab_gap_eV": 2.067, "highest_filled_state_shares": {"O": 0.96, "Si": 0.01, "Hf": 0.0, "Yb": 0.03, "Mo": 0.0}, "lowest_empty_state_shares": {"O": 0.22, "Si": 0.0, "Hf": 0.05, "Yb": 0.04, "Mo": 0.69}, "threshold_shift_V": 1.069, "largest_force_left_eV_per_angstrom": 0.38, "dopants": {"Mo": {"effective_coordination_number": 4.01, "oxygen_bond_angstrom": 1.802, "share_of_its_oxygens_on_Si": 0.2, "share_of_its_oxygens_on_Hf": 0.45}, "Yb": {"effective_coordination_number": 5.02, "oxygen_bond_angstrom": 2.188, "share_of_its_oxygens_on_Si": 0.44, "share_of_its_oxygens_on_Hf": 0.33}}, "Si_O_Si_bridges": 43, "oxygens_on_one_Si": 11, "O_O_bonds": 0}, "structure_from_the_learned_potentials": {"cell_angstrom": [10.5, 10.5, 30.0], "elements": "O O O O O O Si O O O O O Si Si O O Si O O Si O O Si Si O O O Si O Si Si O O O O O Si O O O Si O O Si Si Si O Si Si Si Si Si O O Si Si O O O O O Si O O Si O O O O O O O Hf O Hf Hf O Hf Hf Hf O Hf O O O O O O O Hf Hf O Hf Hf O O O O Hf O O O Hf O O O O Hf O O O O O Hf O O O Hf Hf Hf O Hf O O O Hf Hf O O O O O O O O O O Hf Hf O O O Hf O O O O Yb Yb O O O O O O O O O Yb O O O O Yb Mo Mo O Mo Mo O", "tags": "11011101000011110100001111110101011001101010001011111001111110011000000121112121222212212121211121221121211211122111211112222122112212222121112211111111111111111111111111", "positions_angstrom": [[7.741, 4.625, 10.727], [0.543, 0.522, 15.24], [5.738, 10.232, 6.255], [6.873, 4.295, 15.586], [10.133, 5.697, 11.218], [2.591, 0.251, 12.672], [6.43, 6.566, 7.484], [0.019, 8.154, 12.023], [1.25, 0.537, 7.368], [0.655, 1.933, 5.248], [3.642, 8.702, 6.693], [6.142, 5.999, 9.005], [4.976, 2.298, 12.069], [4.618, 5.947, 9.612], [10.012, 1.343, 9.068], [3.905, 8.784, 11.581], [0.728, 7.141, 7.884], [2.107, 2.018, 9.494], [9.621, 7.134, 5.338], [8.644, 1.46, 8.223], [10.139, 5.967, 7.642], [3.02, 0.403, 5.575], [0.634, 6.978, 11.056], [0.073, 1.907, 14.546], [3.337, 2.561, 11.868], [8.289, 2.123, 11.377], [8.137, 7.205, 11.884], [3.851, 8.266, 14.908], [0.461, 9.756, 5.143], [3.582, 7.23, 11.998], [0.999, 1.764, 8.405], [4.008, 4.526, 9.155], [2.16, 6.698, 7.232], [0.793, 7.376, 9.494], [5.108, 0.675, 12.044], [4.944, 6.432, 6.769], [1.363, 0.512, 5.752], [7.639, 2.565, 8.922], [8.933, 1.417, 17.313], [7.773, 0.113, 7.996], [1.945, 1.696, 12.356], [8.379, 9.39, 5.826], [5.73, 2.727, 10.621], [7.14, 9.61, 6.883], [4.124, 10.233, 6.633], [3.674, 7.267, 7.404], [2.293, 0.199, 17.351], [10.28, 2.947, 6.233], [8.977, 8.553, 12.398], [1.46, 9.978, 16.12], [9.435, 1.078, 11.91], [7.384, 3.084, 10.419], [2.579, 9.316, 15.175], [0.056, 8.493, 7.289], [9.87, 8.713, 5.836], [4.053, 10.05, 12.562], [9.723, 2.996, 15.43], [8.875, 10.066, 11.688], [4.694, 9.589, 14.0], [8.575, 8.845, 13.956], [1.308, 2.456, 13.649], [9.252, 5.818, 6.286], [8.962, 2.128, 6.771], [4.608, 6.23, 11.232], [8.594, 5.595, 11.777], [9.746, 4.379, 5.642], [3.961, 7.389, 8.999], [6.796, 8.162, 7.547], [7.65, 5.815, 6.691], [4.055, 0.388, 8.126], [0.745, 3.134, 7.548], [0.515, 1.34, 11.563], [5.167, 6.59, 23.327], [8.692, 1.498, 21.229], [1.772, 5.4, 19.521], [7.641, 3.196, 14.127], [5.166, 2.706, 24.8], [5.161, 5.809, 19.112], [3.416, 4.002, 24.43], [10.351, 7.835, 20.712], [1.667, 2.707, 24.803], [6.918, 9.254, 24.428], [10.417, 0.224, 23.042], [6.916, 2.753, 22.846], [1.193, 2.581, 16.921], [5.169, 7.959, 24.798], [5.166, 10.399, 24.852], [8.952, 9.088, 20.018], [3.414, 2.752, 22.846], [1.915, 0.291, 19.383], [3.417, 9.253, 24.428], [7.094, 6.721, 19.122], [6.914, 4.003, 24.43], [10.413, 2.692, 20.735], [1.585, 3.959, 20.946], [3.096, 1.929, 18.942], [3.417, 0.225, 23.039], [7.897, 9.472, 16.902], [8.664, 6.589, 23.328], [10.42, 8.003, 22.842], [2.348, 4.722, 14.742], [0.063, 3.917, 19.021], [10.417, 9.25, 24.429], [3.374, 1.746, 15.383], [3.418, 5.475, 23.041], [3.775, 4.538, 19.86], [5.18, 7.105, 20.993], [1.666, 6.589, 23.326], [8.736, 3.981, 20.804], [8.625, 6.746, 21.225], [1.708, 1.43, 21.178], [8.667, 7.958, 24.799], [8.666, 10.4, 24.857], [7.035, 2.656, 20.697], [5.347, 8.051, 15.704], [4.743, 3.067, 17.309], [10.417, 2.75, 22.848], [7.045, 8.056, 20.643], [8.6, 5.271, 19.316], [3.362, 2.797, 20.725], [0.071, 1.4, 19.118], [5.168, 1.34, 23.328], [3.418, 8.002, 22.844], [1.666, 5.148, 24.854], [5.166, 5.149, 24.855], [3.273, 8.167, 20.671], [1.666, 1.339, 23.33], [8.668, 2.708, 24.803], [5.187, 5.707, 17.149], [3.638, 9.908, 19.963], [8.663, 5.148, 24.856], [6.915, 5.475, 23.041], [6.533, 4.266, 19.496], [6.92, 8.003, 22.843], [1.666, 7.957, 24.797], [6.919, 0.227, 23.04], [1.667, 10.398, 24.856], [8.075, 10.359, 18.667], [10.416, 4.003, 24.432], [1.677, 6.744, 21.196], [5.168, 1.965, 21.196], [6.503, 9.534, 19.545], [8.668, 1.34, 23.331], [10.414, 5.475, 23.042], [3.098, 7.143, 16.013], [7.088, 1.609, 19.008], [1.862, 5.117, 17.528], [6.499, 10.048, 15.369], [4.05, 2.378, 9.068], [0.262, 6.519, 15.432], [2.113, 6.69, 11.601], [7.065, 1.614, 15.318], [5.192, 0.418, 16.931], [5.893, 3.002, 13.156], [10.372, 6.437, 19.261], [7.822, 6.766, 16.166], [8.49, 4.759, 13.155], [5.967, 6.1, 14.017], [9.376, 8.156, 15.796], [3.3, 6.904, 19.13], [3.614, 7.282, 13.613], [8.597, 4.082, 17.647], [9.312, 1.539, 13.51], [6.868, 2.769, 17.164], [1.858, 5.859, 15.878], [10.11, 2.76, 17.525], [1.317, 9.097, 20.296], [6.237, 6.195, 15.678], [3.841, 1.578, 16.992], [0.425, 9.03, 16.877]]}, "structure_after_r2SCAN": {"cell_angstrom": [10.5, 10.5, 30.0], "elements": "O O O O O O Si O O O O O Si Si O O Si O O Si O O Si Si O O O Si O Si Si O O O O O Si O O O Si O O Si Si Si O Si Si Si Si Si O O Si Si O O O O O Si O O Si O O O O O O O Hf O Hf Hf O Hf Hf Hf O Hf O O O O O O O Hf Hf O Hf Hf O O O O Hf O O O Hf O O O O Hf O O O O O Hf O O O Hf Hf Hf O Hf O O O Hf Hf O O O O O O O O O O Hf Hf O O O Hf O O O O Yb Yb O O O O O O O O O Yb O O O O Yb Mo Mo O Mo Mo O", "tags": "11011101000011110100001111110101011001101010001011111001111110011000000121112121222212212121211121221121211211122111211112222122112212222121112211111111111111111111111111", "positions_angstrom": [[7.759, 4.455, 10.845], [0.759, 0.157, 15.266], [5.738, 10.232, 6.255], [7.062, 3.804, 15.703], [10.182, 5.53, 11.241], [2.74, -0.0, 12.82], [6.43, 6.566, 7.484], [0.063, 7.96, 12.101], [1.25, 0.537, 7.368], [0.655, 1.933, 5.248], [3.642, 8.702, 6.693], [6.142, 5.999, 9.005], [5.076, 2.031, 12.125], [4.621, 5.905, 9.577], [10.016, 1.34, 9.071], [3.993, 8.569, 11.659], [0.728, 7.141, 7.884], [2.097, 2.007, 9.508], [9.621, 7.134, 5.338], [8.644, 1.46, 8.223], [10.139, 5.967, 7.642], [3.02, 0.403, 5.575], [0.667, 6.83, 11.06], [0.27, 1.564, 14.622], [3.44, 2.262, 11.86], [8.38, 1.923, 11.45], [8.195, 6.966, 12.065], [4.018, 7.856, 14.954], [0.461, 9.756, 5.143], [3.636, 7.013, 12.019], [0.999, 1.764, 8.405], [4.04, 4.468, 9.124], [2.16, 6.698, 7.232], [0.776, 7.31, 9.517], [5.246, 0.417, 12.187], [4.944, 6.432, 6.769], [1.363, 0.512, 5.752], [7.669, 2.529, 8.983], [9.141, 0.873, 17.368], [7.773, 0.113, 7.996], [2.06, 1.405, 12.398], [8.379, 9.39, 5.826], [5.804, 2.505, 10.7], [7.14, 9.61, 6.883], [4.124, 10.233, 6.633], [3.674, 7.267, 7.404], [2.541, -0.295, 17.405], [10.28, 2.947, 6.233], [9.033, 8.333, 12.516], [1.645, 9.586, 16.156], [9.531, 0.856, 11.973], [7.441, 2.914, 10.518], [2.732, 8.893, 15.203], [0.056, 8.493, 7.289], [9.87, 8.713, 5.836], [4.192, 9.784, 12.689], [10.006, 2.614, 15.622], [8.895, 9.857, 11.841], [4.866, 9.222, 14.082], [8.656, 8.592, 14.1], [1.464, 2.162, 13.707], [9.252, 5.818, 6.286], [8.962, 2.128, 6.771], [4.65, 6.062, 11.204], [8.68, 5.367, 11.884], [9.746, 4.379, 5.642], [3.961, 7.389, 8.999], [6.796, 8.162, 7.547], [7.65, 5.815, 6.691], [4.055, 0.388, 8.126], [0.745, 3.134, 7.548], [0.627, 1.026, 11.617], [5.352, 6.015, 23.401], [8.876, 0.905, 21.315], [1.956, 4.82, 19.613], [7.744, 2.844, 14.112], [5.351, 2.131, 24.875], [5.342, 5.242, 19.231], [3.602, 3.427, 24.505], [10.531, 7.264, 20.787], [1.852, 2.132, 24.877], [7.103, 8.678, 24.502], [10.602, -0.352, 23.116], [7.102, 2.177, 22.92], [1.448, 2.045, 17.131], [5.354, 7.383, 24.872], [5.352, 9.823, 24.927], [9.146, 8.491, 20.055], [3.6, 2.176, 22.92], [2.118, -0.286, 19.443], [3.602, 8.678, 24.502], [7.29, 6.162, 19.203], [7.1, 3.427, 24.504], [10.601, 2.097, 20.809], [1.776, 3.367, 21.027], [3.343, 1.332, 19.058], [3.602, -0.351, 23.113], [8.056, 8.976, 16.982], [8.85, 6.013, 23.402], [10.605, 7.428, 22.916], [2.525, 4.327, 14.821], [0.251, 3.34, 19.133], [10.602, 8.675, 24.504], [3.589, 1.339, 15.502], [3.603, 4.9, 23.115], [3.942, 3.948, 19.911], [5.371, 6.545, 21.063], [1.851, 6.013, 23.4], [8.936, 3.371, 20.907], [8.809, 6.18, 21.322], [1.913, 0.837, 21.252], [8.852, 7.382, 24.873], [8.851, 9.824, 24.932], [7.215, 2.08, 20.777], [5.513, 7.601, 15.727], [4.991, 2.582, 17.468], [10.603, 2.175, 22.922], [7.248, 7.498, 20.697], [8.766, 4.684, 19.449], [3.551, 2.23, 20.815], [0.256, 0.803, 19.211], [5.353, 0.764, 23.402], [3.603, 7.426, 22.918], [1.852, 4.573, 24.928], [5.351, 4.573, 24.929], [3.434, 7.585, 20.748], [1.852, 0.763, 23.404], [8.853, 2.133, 24.877], [5.373, 5.246, 17.264], [3.814, 9.315, 20.04], [8.848, 4.573, 24.931], [7.1, 4.899, 23.115], [6.702, 3.758, 19.725], [7.105, 7.428, 22.917], [1.851, 7.382, 24.871], [7.104, -0.349, 23.114], [1.853, 9.823, 24.93], [8.278, 9.83, 18.753], [10.601, 3.427, 24.506], [1.851, 6.163, 21.287], [5.354, 1.393, 21.295], [6.72, 9.007, 19.65], [8.854, 0.765, 23.405], [10.6, 4.9, 23.117], [3.255, 6.714, 16.049], [7.302, 1.084, 19.079], [1.968, 4.665, 17.598], [6.764, 9.578, 15.332], [4.044, 2.335, 9.129], [0.402, 6.107, 15.469], [2.151, 6.543, 11.595], [7.302, 1.16, 15.234], [5.495, 0.01, 16.944], [5.989, 2.736, 13.224], [10.543, 5.839, 19.39], [7.978, 6.324, 16.053], [8.615, 4.444, 13.221], [5.943, 5.522, 14.118], [9.543, 7.748, 15.865], [3.476, 6.316, 19.236], [3.746, 6.931, 13.628], [8.737, 3.51, 17.81], [9.473, 1.336, 13.576], [7.094, 2.162, 17.155], [1.992, 5.445, 15.958], [10.316, 2.227, 17.601], [1.497, 8.506, 20.316], [6.364, 5.695, 15.745], [4.085, 1.102, 17.102], [0.586, 8.663, 16.924]]}, "run_times": ["melt and quench of 2 cells with the learned potential PET-MAD, 64 runs (170 atoms): 2,215 to 4,688 s each on 4 vCPUs (AMD EPYC, Intel Xeon).", "r²SCAN relaxation in VASP, 128 runs (170 atoms): 1,305 to 7,396 s each on 16 vCPUs (AMD EPYC, Intel Xeon).", "HSE06 single point in VASP, 4 runs (170 atoms): 1,923 to 3,424 s each on 16 vCPUs (AMD EPYC, Intel Xeon)."]}